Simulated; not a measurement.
{"formula": "Mo2SbSe2", "space_group": "P2_1/m", "property": "orbital make-up of the electronic states", "method": {"name": "r²SCAN, with Löwdin's projections of the states", "program": "our DFT code", "known_error": "In our tests on 61 crystals, our DFT code and VASP agreed within 0.05 eV on a centre and 1 point on a share nine times in ten, but another choice of orbitals often changes a share by 10 to 60% of itself, and typically moves a centre by 0.1 eV, or by 0.3 for an early metal's d and 0.7 for a metal's p."}, "notes": ["Our DFT code projects the states on free atoms' orbitals, made orthogonal by Löwdin's method, and our own script averages over energy, so counts and shares are approximate.", "A shell's centre is the mean energy of the middle 80% of its filled states, over all its element's atoms, and its marks are the means around their 10% and 90% points. Its count includes its share of the bonds, so a formally empty shell has one too.", "Energies are from the Fermi level, and states are counted down to −17 eV. A shell may have gaps between its marks, so its centre is a mean and needn't be a level. Weight in a distant band can pull a mark far out, and the centre too.", "Densities of states are of both spins, and are converged to about 5%, except beside narrow peaks and in dips. Those at the Fermi level are averaged over about 0.1 eV, so beside a steep edge they take in its tail.", "The rest of the states lies in shells that aren't named, such as most elements' outer s, or in no orbital, as between the atoms. Most metals' empty p shells aren't projected on, so their neighbours' counts and shares take in part of that weight.", "These states are calculated without spin–orbit coupling, which would split Sb 5p and Se 4p."], "values": {"filled_shells": {"Mo 4d": {"electrons_per_atom": 5.3, "centre_eV": -2.9, "lower_mark_eV": -6.7, "upper_mark_eV": -0.8}, "Sb 5s": {"electrons_per_atom": 1.6, "centre_eV": -9.63, "lower_mark_eV": -11.3, "upper_mark_eV": -5.3}, "Sb 5p": {"electrons_per_atom": 3.4, "centre_eV": -3.19, "lower_mark_eV": -6.5, "upper_mark_eV": -1.2}, "Se 4p": {"electrons_per_atom": 4.2, "centre_eV": -4.3, "lower_mark_eV": -6.2, "upper_mark_eV": -1.9}}, "states_at_the_fermi_level_per_eV_per_atom": 0.42, "mean_states_per_eV_per_atom_in_ranges_from_the_fermi_level": {"−1.5 to 0 eV": 0.43, "−0.3 to 0 eV": 0.35, "0 to 0.3 eV": 0.41, "0 to 1.5 eV": 0.54}, "shares_at_the_fermi_level_percent": {"Mo 4d": 80, "Se 4p": 9, "Sb 5p": 6, "Sb 5s": 1, "the rest": 4}, "states_at_the_fermi_level_per_eV_per_atom_of_its_element": {"Mo 4d": 0.84, "Sb 5s": 0.011, "Sb 5p": 0.13, "Se 4p": 0.094}}, "structure": {"cell": {"a": 6.68, "b": 3.281, "c": 9.523, "beta": 103.53}, "sites": [["Mo", "2e", 0.1009, 0.25, 0.1142], ["Mo", "2e", 0.3352, 0.25, 0.5162], ["Sb", "2e", 0.9914, 0.25, 0.6567], ["Se", "2e", 0.4901, 0.25, 0.3005], ["Se", "2e", 0.7272, 0.25, 0.0147]], "relaxed_in": "r²SCAN", "starting_structure": "a calculated one from the Alexandria database"}, "ground_state": {"method": "r²SCAN", "program": "our DFT code", "energy_above_hull_meV_per_atom": 46, "magnetic_order": "none"}, "notes_on_the_results": {"notes": ["Within 1.5 eV of the Fermi level the density of states, per eV and atom and averaged over about 0.1 eV, is highest (0.98) at +1.30 eV. Within 1.5 eV of the Fermi level it is lowest (0.30) at −0.35 eV."]}, "run_times": {"this_property": ["Our DFT code, r²SCAN single point with density of states, 2 runs (10 atoms, 1,400-point k-mesh for the density of states, spin-polarised): 87 s (264 k-points) and 3.3 min (864 k-points) on 16 vCPUs (AMD EPYC)."]}}